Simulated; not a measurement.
{"property": "how strain changes a point defect's energies", "host": "θ-phase CuAl2", "formula": "CuAl2", "defect": "Ru on a site of Al", "symbol": "Ru_Al", "method": "Plane-wave PAW DFT, in a supercell of 96 sites with 6×6×6 k-points, Methfessel–Paxton smearing of 0.2 eV and the defect's own symmetry, at 0 K and without vibrations, dispersion or spin–orbit coupling. It started on that site and was rattled and relaxed, and no other site was searched. PBEsol relaxed the atoms to 0.005 eV/Å without strain, and to 0.01 at each strain of the series. r²SCAN and RPBE each moved the atoms again, without strain. Each method has its own lattice and elastic constants, and its cutoff's middle is 390 eV in PBEsol, 450 eV in r²SCAN and 390 eV in RPBE. Each relaxed cell was searched for lower electronic states of that symmetry. A strained one starts from the unstrained structure and magnetic order, so another form may come lower under strain. Dipoles come from the stress less the perfect supercell's, averaged over the defect's own symmetry.", "known_error": "On about 4×4×4 k-points the main method (PBEsol, or RPBE in Fe, Co and Ni) missed 63 measured volumes of solutes and vacancies in elemental metals by just over 25% of their mean size on average, with every clear sign right, which narrowly fails a mark that was set beforehand. It was worst in iron and for both vacancies that were checked, whose contractions came out about twice the measured ones. No compound was checked. The series' departures from straight lines depend on the k-mesh, and are unsure.", "definitions": "Strain and stress are positive in tension. The conventional cell's a lies along x and its b in the plane of x and y, and tensors are listed as xx, yy, zz, yz, xz and xy. The elastic dipole is minus the formation energy's slope in the strain, with the atoms' chemical potentials fixed. The relaxation volume is that energy's slope in the pressure, where 1 Å³ is 6.24 meV/GPa. It's the crystal's change of volume at a fixed number of sites. An atom's listed neighbours are only its nearest, and may leave out bonds that are over about a tenth longer. Under biaxial strain the crystal is a film on the named plane with a free face, and under uniaxial stress a bar along the named direction with free sides, both by linear elasticity.", "notes": ["In this host the slopes under biaxial strain or uniaxial stress may depend on the k-mesh. In three of eight repeats on a finer k-mesh in non-cubic metals, a single defect's slope under biaxial strain or uniaxial stress moved by 12 to 17%, while its volume held."], "host_crystal": {"space_group": "I4/mcm", "a_b_c_Å": {"PBEsol": [5.999, 5.999, 4.818], "r²SCAN": [6.001, 6.001, 4.8], "RPBE": [6.107, 6.107, 4.913]}, "volume_per_atom_Å3": {"PBEsol": 14.45, "r²SCAN": 14.4, "RPBE": 15.27}, "bulk_modulus_GPa": {"PBEsol": 109, "r²SCAN": 114, "RPBE": 94}, "elastic_constants_in_PBEsol_GPa": {"C11": 186, "C12": 78, "C13": 65, "C33": 194, "C44": 33, "C66": 54}}, "structure_in_PBEsol": {"point_group_within_0.04_Å": "mm2", "in_words": "One Ru has 1 Al at 2.45 Å, and lies 0.28 Å from a site of Al, which in the perfect crystal has 5 neighbours at a mean 2.59 Å.", "nearest_atoms_Å": ["Ru 0.00 0.00 0.00", "Al -1.73 -1.73 0.00"]}, "Bader_charges_and_volumes_in_PBEsol": "Ru -1.44 e and 22.3 Å³; the perfect host's Al +0.90 e and 11.9 Å³; the perfect host's Cu -1.81 e and 19.5 Å³", "elastic_dipole_eV": {"PBEsol": [-1.6, -1.6, -9.2, 0.0, 0.0, 0.4], "r²SCAN": [-1.1, -1.1, -9.3, 0.0, 0.0, 0.5], "RPBE": [-1.1, -1.1, -8.3, 0.0, 0.0, 0.4]}, "relaxation_volume_Å3": {"PBEsol": -6.2, "r²SCAN": -5.5, "RPBE": -6.1}, "slopes_of_the_formation_energy": {"meV_per_%_of_biaxial_strain": {"(0 0 1)": {"PBEsol": -30, "r²SCAN": -42, "RPBE": -31}}, "meV_per_%_of_strain_under_uniaxial_stress": {"[1 0 0]": {"PBEsol": -10, "r²SCAN": -13, "RPBE": -10}}}, "agreement_of_the_methods": "Each of the defect's volumes and slopes has 3 methods. Of the 3 that aren't close to zero, they agree on every sign, and their range is a median 25% of the largest size.", "series_in_PBEsol": {"hydrostatic_pressure": {"volume_change_%": [-1.5, 0.0, 1.5], "pressure_GPa": [1.69, 0.0, -1.58], "defect": {"change_in_formation_energy_meV": [-63, 0, 62], "mean_distance_from_Ru_to_its_1_nearest_Al_Å": [2.445, 2.452, 2.46]}}, "biaxial_strain_on_(0 0 1)": {"strain_%": [-2.0, -1.0, 0.0, 1.0, 2.0], "stress_GPa": [-4.53, -2.26, 0.0, 2.13, 4.16], "volume_change_per_unit_strain": 1.33, "defect": {"change_in_formation_energy_meV": [23, 21, 0, -43, -114], "mean_distance_from_Ru_to_its_1_nearest_Al_Å": [2.46, 2.453, 2.452, 2.454, 2.458]}}, "uniaxial_stress_along_[1 0 0]": {"strain_%": [-1.0, 0.0, 1.0], "stress_GPa": [-1.43, 0.0, 1.45], "volume_change_per_unit_strain": 0.44, "defect": {"change_in_formation_energy_meV": [1, 0, -20], "mean_distance_from_Ru_to_its_1_nearest_Al_Å": [2.453, 2.452, 2.453]}}}, "run_times": ["PBEsol relaxation, in the DFT code (96 atoms): 23 s on 32 vCPUs (AMD EPYC).", "PBEsol relaxation and search for lower states of the perfect supercell, in the DFT code (96 atoms): 37 s on 32 vCPUs (AMD EPYC).", "PBEsol relaxation and search for lower states, in the DFT code (96 atoms): 278 s on 32 vCPUs (AMD EPYC).", "PBEsol relaxations and searches for lower states under strain of the perfect supercell, in the DFT code, 3 runs (96 atoms): 70 to 139 s each on 32 vCPUs (AMD EPYC).", "PBEsol relaxations and searches for lower states under strain, in the DFT code, 3 runs (96 atoms): 565 to 1,287 s each on 32 vCPUs (AMD EPYC).", "r²SCAN relaxation and search for lower states of the perfect supercell, in the DFT code (96 atoms): 51 s on 32 vCPUs (AMD EPYC).", "r²SCAN relaxation and search for lower states, in the DFT code (96 atoms): 362 s on 32 vCPUs (AMD EPYC).", "RPBE relaxation and search for lower states of the perfect supercell, in the DFT code (96 atoms): 33 s on 32 vCPUs (AMD EPYC).", "RPBE relaxation and search for lower states, in the DFT code (96 atoms): 378 s on 32 vCPUs (AMD EPYC)."]}